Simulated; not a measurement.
{"material": "amorphous Zn₀.₉Sc₀.₁O₁.₀₅ on 4H-SiC", "family": "amorphous insulators on GaN and silicon carbide", "design": {"channel": "4H-SiC", "host": "Zn", "guest": "Sc", "share": 0.1, "nitrogen": 0}, "what": "band alignment of amorphous Zn₀.₉Sc₀.₁O₁.₀₅ on 4H-SiC(0001)", "method": "The line-up is the mean of 10 stacks in r²SCAN, and the insulator's edges are the median of 6 vibrating cells in dielectric-dependent PBE0. All were quenched with the learned potential PET-MAD. The channel's edges are HSE06's, with spin–orbit coupling. The code is our DFT code, but for the channel's lattice and spin–orbit shift and the permittivity, which are VASP's. The interfaces are abrupt, with no interlayer. A stack has a gap if r²SCAN gives it over 0.3 eV at its one k-point. The others are averaged in, and the barriers are unsound if they are the majority. The optical permittivity is from r²SCAN in VASP.", "check_against_measurements": {"summary": "Barriers for holes were compared with 18 photoemission values from three groups, mostly of simple oxides on GaN. A change of insulator within one group's values was 0.63 eV off, against 1.03 eV for predicting no change, but among the metal oxides alone it was hardly better than predicting no change. Barriers for electrons failed the same check (1.6 eV off, no better than no change), and oxynitrides, the interface's own dipole and the other properties are unchecked.", "properties": {"barrier for holes": {"bar": "missed, with an error in a change of 0.63 eV, where 0.5 was allowed and predicting no change gives 1.03", "least_change_taken_as_resolved": "0.65 eV"}}, "failed": {"barrier for electrons": "an error in a change of 1.63 eV, against a bar of 0.50 and 1.60 for predicting no change"}}, "known_limit": "Against 12 measured cases on GaN and SiC, ten of this method's conduction edges were within about 0.8 eV, as often high as low. MgO's was about 3 eV too low, and that of an oxide of Al and Ti 1.5 eV too high. So a change in the barrier for electrons between insulators was no better than predicting none.", "caveats": ["By our own rule, a cell is partly crystallised if its cations' strongest Bragg peak is over half a perfect crystal's. Glassy ones have 0.15 to 0.4 of it, and some lie between.", "The hybrid's gaps of these glasses can miss those of real films by about 2 eV either way. Silica's is 9.9 eV against a measured 8.9 (Afanas'ev and Stesmans, 2000), and MgO's barriers on GaN are 2.3 eV for holes and 0.1 for electrons, against a measured 1.2 and 2.8 (Supardan and colleagues, 2019)."], "percent_of_stacks_with_a_gap": 90.0, "channel_gap_ev": 3.137, "values": {"electron_barrier_ev": -1.766, "hole_barrier_ev": 1.783, "insulator_gap_ev": 3.153, "density_g_cm3": 5.176, "optical_permittivity": 4.196}, "standard_errors_of_sampling": {"electron_barrier_ev": 0.078, "hole_barrier_ev": 0.084, "insulator_gap_ev": 0.081, "density_g_cm3": 0.107, "optical_permittivity": 0.093}, "partly_crystallised_but_counted_with_the_rest": {"stacks": "0 of 10", "cells_of_the_glass": "0 of 6"}, "definitions": "The barrier for holes is the channel's valence edge less the insulator's, and that for electrons is the insulator's conduction edge less the channel's. By our own rule, the glass's valence edge passes over one filled level for every 20 anions, which in oxides usually puts it 0.2 to 0.7 eV under the highest, and with nitrogen can put it further. Its conduction edge passes over up to as many empty levels that are spread over fewer than ten atoms.", "run_times": ["r²SCAN and HSE06 on the channel's crystal in our DFT code (8 atoms): 8 s on 16 vCPUs (Intel Xeon).", "melt, quench and vibrations of the glass with PET-MAD, 6 runs (131 atoms): 2,087 to 3,070 s each on 4 vCPUs (AMD EPYC).", "r²SCAN relaxation of the glass in our DFT code, 6 runs (131 atoms): 145 to 1,230 s each on 16 vCPUs (AMD EPYC, Intel Xeon).", "levels of the glass in our DFT code, once with HSE06 and twice with dielectric-dependent PBE0, 6 runs (131 atoms): 496 to 3,375 s each on 16 vCPUs (AMD EPYC, Intel Xeon).", "melt and quench of the insulator on the channel with PET-MAD, 10 runs (307 atoms): 758 to 4,069 s each on 16 vCPUs (AMD EPYC, Intel Xeon).", "r²SCAN relaxation of the stack in our DFT code, 10 runs (403 atoms): 287 to 671 s each on 16 vCPUs (AMD EPYC, Intel Xeon)."]}